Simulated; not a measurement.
{"formula": "KTl3Cr2O8", "space_group": "P-3m1", "property": "relaxed structure and formation energy", "method": {"name": "r²SCAN", "program": "our DFT code", "known_error": "On oxides and halides in our tests, it missed measured formation enthalpies by 0.07 eV per atom and volumes by 1% on average. Its competing phases and elements may have used any of our builds. Put on one zero, their energies agreed within 0.13 meV per atom in nine of ten, but about one magnetic run in fifty ended in another state."}, "notes": ["A learned potential took the relaxation's first steps, and DFT finished it. No distortion of lower symmetry was looked for, except any that an order of spins or orbitals brings, so the crystal may be unstable against one.", "The values with spin–orbit coupling rest on a further run, with no atom moved. All the others leave it out. In our tests on six compounds, our DFT code and VASP differed by 0.01 eV per atom on average in the coupling's effect on the formation energy.", "The hull is built from a list of measured and predicted phases of these elements, in the same method. Most of those were relaxed by a learned potential and then loosely by DFT, which in a few left the potential's cell as it was.", "In our tests the cohesive energies of 22 transition metals missed by 0.4 eV per atom on average, and a compound carries its elements' errors in proportion.", "Without spin–orbit coupling, which lowers free atoms of Tl, Pb, Bi and Po, the cohesive energy is too high.", "A label such as Tl1 counts that element's sites, in the structure's order.", "Our list of phases has no other structure of this formula, so none was compared.", "In a chromate or an alkali metal's vanadate, the gap in r²SCAN can be too wide, as four were by 15 to 23% in our tests.", "With spin–orbit coupling a gap in r²SCAN is usually too narrow, so it needn't be nearer the real one than the gap without."], "values": {"formation_energy_eV_per_atom": -1.691, "energy_above_hull_meV_per_atom": 3, "cohesive_energy_eV_per_atom": 4.32, "band_gap_eV": 2.56, "gap_is_direct": false, "least_direct_gap_eV": 2.69, "density_g_per_cm3": 5.9, "volume_Å3_per_atom": 17.76, "magnetic_order": "none", "formation_energy_with_spin_orbit_eV_per_atom": -1.652, "band_gap_with_spin_orbit_eV": 2.45, "least_direct_gap_with_spin_orbit_eV": 2.6, "dimensions_of_bonding": 3, "is_polar": false, "nearest_neighbours_Å": {"Cr–O": 1.64, "Tl–O": 2.44, "K–O": 2.69}, "neighbours": {"K": "6 O at 2.69 Å", "Tl1": "6 O at 2.85 Å", "Tl2": "7 O (1 at 2.44 and 6 at 3.01 Å)", "Cr": "4 O (1 at 1.64 and 3 at 1.65 Å) [CrO₄ tetrahedron]", "O1": "1 Cr at 1.64 Å and 1 Tl at 2.44 Å (Cr–O–Tl 180°)", "O2": "1 Cr at 1.65 Å, 1 K at 2.69 Å and 3 Tl (1 at 2.85 and 2 at 3.01 Å)"}, "shortest_distances_of_other_pairs_Å": {"Tl–Cr": 3.56, "K–Tl": 3.77}, "lowest_mixture_of_other_formulas": [{"formula": "Tl2CrO4", "space_group": "C2/m", "share_of_atoms": 0.75, "formation_energy_eV_per_atom": -1.543, "structure_is_from": "the Materials Project"}, {"formula": "K2CrO4", "space_group": "Pnma", "share_of_atoms": 0.25, "formation_energy_eV_per_atom": -2.149, "structure_is_from": "the Materials Project"}], "energy_above_that_mixture_meV_per_atom": 3}, "structure": {"cell": {"a": 5.956, "c": 8.094}, "sites": [["K", "1a", 0, 0, 0], ["Tl", "1b", 0, 0, 0.5], ["Tl", "2d", "1/3", "2/3", 0.1909], ["Cr", "2d", "1/3", "2/3", 0.695], ["O", "2d", "1/3", "2/3", 0.4926], ["O", "6i", 0.1832, 0.8168, 0.7639]], "relaxed_in": "r²SCAN", "before_relaxation": {"source": "a calculated one from the Alexandria database", "space_group": "P-3m1", "cell": {"a": 6.123, "c": 8.212}, "sites": [["K", "1a", 0, 0, 0], ["Tl", "1b", 0, 0, 0.5], ["Tl", "2d", "1/3", "2/3", 0.1965], ["Cr", "2d", "1/3", "2/3", 0.6993], ["O", "2d", "1/3", "2/3", 0.4971], ["O", "6i", 0.1846, 0.8154, 0.7677]]}}, "notes_on_the_results": {"notes": ["Through its 6 O, Tl1 shares edges with 6 Tl, and corners with 6 Cr. Through its 7 O, Tl2 shares edges with 3 Tl and 3 Cr, and corners with 6 Tl and 1 Cr. Through its 4 O, Cr shares edges with 3 Tl, and corners with 4 Tl. That count leaves out K.", "The formation energy is relative to bcc K, hcp Tl, antiferromagnetic bcc Cr and O₂ molecules.", "No moments survive from a start with parallel spins.", "The band gap is indirect, from Γ to A. The least direct gap lies at Γ."]}, "run_times": {"relaxation_and_ground_state": ["The learned potential PET-OMat, first guess at the structure, which DFT may not use (14 atoms): 7 s on 4 vCPUs (AMD EPYC).", "Our DFT code, r²SCAN single point, 2 runs (14 atoms, 36 k-points): 7 s (spin-polarised) and 9 s on 4 vCPUs.", "Our DFT code, r²SCAN relaxation (14 atoms, 36 k-points, 9 steps): 21 s on 4 vCPUs (Intel Xeon).", "Our DFT code, r²SCAN relaxation (14 atoms, 240 k-points, 2 steps): 14 s on 16 vCPUs (Intel Xeon).", "Our DFT code, r²SCAN single point with band energies, 3 runs (14 atoms, 36 k-points): from 12 s (bands at 6 k-points) to 18 s (bands at 46 k-points) on 4 vCPUs (Intel Xeon), summing to 46 s.", "Our DFT code, r²SCAN+SOC single point with band energies, 2 runs (14 atoms, 36 k-points): 7 s (with a search for the band edges over many further k-points) and 13 s (bands at 9 k-points) on 16 vCPUs.", "Together these used 15 vCPU-minutes."]}}